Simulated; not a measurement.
{"formula": "SrZnBe2F8", "space_group": "C2/m", "property": "refractive index and optical absorption", "method": {"name": "r²SCAN by independent particles, moved to HSE06's gap, without excitons, local fields, phonons or spin–orbit coupling", "program": "dft", "known_error": "In our tests on 54 crystals with direct gaps over 1.2 eV, it missed the refractive index measured below the gap by 3% on average, while Abbe numbers were about a quarter too high, and absorption near the edge was often only half the measured."}, "notes": ["The onsets rest on HSE06's gap, which is too narrow in such halides, and leave out excitons, which lower a real edge and so take back part of that error. In our tests on five, that gap lay from 1.5 eV under the measured edge of absorption to 0.3 above it.", "The remaining notes are on the crystal's structure and ground state.", "The gap of a halide in r²SCAN is typically 25 to 35% too narrow, by our tests."], "structure": {"cell": {"a": 7.822, "b": 5.291, "c": 7.295, "beta": 94.27}, "sites": [["Sr", "2a", 0, 0, 0], ["Zn", "2c", 0, 0, 0.5], ["Be", "4i", 0.3748, 0, 0.721], ["F", "4i", 0.2461, 0, 0.5546], ["F", "4i", 0.3018, 0, 0.9133], ["F", "8j", 0.0131, 0.2561, 0.2857]], "relaxed_in": "r²SCAN", "starting_structure": "a calculated one from the Alexandria database"}, "values": {"refractive_index_at_long_wavelengths": 1.4, "electronic_permittivity": 1.95, "refractive_index_at_589_nm": 1.4, "refractive_index_at_589_nm_by_polarisation": {"along b": 1.39, "nearly perpendicular to the bc plane": 1.4, "at 5° from c": 1.41}, "birefringence_at_long_wavelengths": 0.016, "birefringence_at_589_nm": 0.016, "abbe_number": 120, "onset_of_direct_absorption_at_1_per_μm_eV": 9.2, "onset_above_band_gap_eV": 0.7, "onset_of_direct_absorption_at_10_per_μm_eV": 10.22, "direct_absorption_at_589_nm_per_μm": 0, "efficiency_of_an_ideal_solar_cell_0.5_μm_thick_by_direct_absorption_percent": 0.0}, "ground_state": {"method": "r²SCAN", "program": "dft", "energy_above_hull_meV_per_atom": 38, "magnetic_order": "none"}, "notes_on_the_results": {"notes": ["Every transition is moved up by 1.81 eV, which makes the least direct gap 8.71 eV, as in HSE06. The band gap in HSE06 is 8.50 eV, and without phonons nothing is absorbed between the two.", "The transition across r²SCAN's least direct gap, at Γ, is forbidden or nearly so: its Kane energy 2|p|²/m is under 0.01 eV. The first transition at that point whose mean Kane energy is 1 eV or more lies 1.14 eV higher.", "Direct absorption that is under 1 per μm, but can still matter in a thick piece, begins at the least direct gap of 8.71 eV.", "Some polarisation reaches 1 per μm at 9.13 eV, and at 9.79 eV all of them do, a spread of 0.66 eV. The first polarisation lies along b and the last at 14° from c, 90° apart.", "Up to 16 eV, the mean ε₂, smoothed by 0.1 eV, has peaks of 1.3 at 12.8 eV and 1.6 at 14.6 eV."]}, "run_times": {"this_property": ["HSE06 single point with band energies (12 atoms, 32 k-points, bands at 1 k-point): 15 s on 16 vCPUs (AMD EPYC).", "r²SCAN single point with independent-particle optics (12 atoms, 108 k-points, 85 bands, k·p interpolation between the k-points): 33 s on 4 vCPUs (AMD EPYC).", "r²SCAN single point with independent-particle optics (12 atoms, 108 k-points, 1 k-point for the optics, 31 empty bands): 9 s on 4 vCPUs (AMD EPYC).", "Together these used 6.8 vCPU-minutes."]}}